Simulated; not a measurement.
{"step": "SiClN(CH3)2* → N(CH3)2* + SiCl*", "face": "TaSi₂(10-12)", "about": "Part of a network of reactions for the thermal atomic layer deposition of TaSi2 on itself. The slab was cut from the crystal at rev-vdW-DF2's lattice (a = 4.800, c = 6.586 Å), and is 7.6 Å thick, with its lowest 52% of atoms held and Si outermost. In rev-vdW-DF2 it had the lowest surface energy of 24 endings of 6 low-index faces that aren't polar, each in its smallest cell, at chemical potentials midway between those of the film's equilibria with its two neighbouring solids. In rev-vdW-DF2's tests of this slab with Cl, CO and an adatom, a finer k-mesh than the energies' moved an energy of adsorption by up to 0.009 eV (0.6%), a wider cell (where the site was the same) by 0.01 eV (0.7%), and more held layers by 0.06 eV (3.8%), where the percentages are of those energies' mean size.", "method": "Plane-wave PAW DFT in our DFT code. rev-vdW-DF2 made the structures and vibrations, from starts that learned potentials proposed, and r²SCAN+rVV10, optB88-vdW and RPBE are single points on those structures. optB88-vdW is close kin to rev-vdW-DF2, so their agreement shows little, and RPBE has no dispersion, so it binds large fragments too weakly. A star marks what is adsorbed. Each fragment is alone in its cell on a clean face, where a film that grows is crowded and rough. Energies are electronic, with no zero-point energy unless they say so. The slab is Ta27Si60, with its lowest 45 atoms held, in a cell of 1.53 nm² by 25 Å, with a dipole correction. Its k-mesh is 2×2 shifted for structures and 3×3 shifted for energies, which are extrapolated from a Gaussian smearing of 0.2 eV. Each energy had a search for lower electronic states. rev-vdW-DF2's also tested for a magnet, and the other methods have spin only where it found one. Wavenumbers are with the slab held still, so by the reduced mass the stretch of a bond to one of its atoms is too low, by up to about half where that atom is much the lighter. Reactants and products are each at their lowest found, and apart, from runs that aren't among those timed here. Atoms count as bonded within 1.22 times the sum of their covalent radii plus 0.1 Å, and hollows of different stacking aren't told apart.", "search": "The learned potential PET-MAD began 18 scans and 40 guesses with the bonds half made, and refined the lowest, which it also tried at 24 other places. Another learned potential climbed from 32 copies of the lowest tops. DFT tried 4 of the lowest paths, and a lower one may exist. Moves between sites and conformers are taken to be faster than the step. One calculator jumped between all these structures, which is the likely cause of any warning on its trajectory's energy.", "known_errors": ["Against 15 barriers of small molecules on Ru, Rh, Ir and NiAl, derived from measurements (three are those of functionals that match molecular beams, one of them RPBE), the mean absolute error was 0.41 eV (46% of the mean size) in rev-vdW-DF2, 0.50 (55%) in r²SCAN+rVV10, 0.35 (39%) in optB88-vdW and 0.16 (18%) in RPBE. On average rev-vdW-DF2 put the 7 from the gas 0.56 eV (77%) too low, the 5 splittings on the surface 0.29 eV (31%) too low and the 3 recombinations 0.28 eV (22%) too high. In rev-vdW-DF2, 29 differences between them of over 0.2 eV (0.87 on average) were 58% off, and 86% had the right sign. So rev-vdW-DF2 missed our pass mark (0.2 eV and 25%, with differences under 50% off and 85% right in sign). RPBE met it. Trends between faces are barely tested. No measured case had a halogen, a precursor or a large ligand, or was on Mo or a silicide.", "A random 162 steps were searched again on PET-MAD alone, about three times as hard and from another seed. In rev-vdW-DF2 its top was over 0.1 eV lower (about 14% of a typical barrier) in 24, and that much higher in 11. Only 10 of the lower ones were converged saddles that lead to the products, and those were at most 0.5 eV lower.", "As a test of the program alone, VASP made r²SCAN+rVV10 single points on the same structures for 1099 steps of smaller fragments without spin. Its barriers differed from our DFT code's by a mean 0.004 eV (0.6% of their mean size), and by at most 0.03."], "outcome": "The top is a saddle that was converged on DFT's forces, with a negative curvature along its mode. DFT relaxations from its two sides gave the structures before and after it. Those could stop at 0.05 eV/Å, so either may be a shelf and no true minimum.", "top_above_the_reactants_eV": {"rev-vdW-DF2": 0.42, "r²SCAN+rVV10": 0.46, "optB88-vdW": 0.4, "RPBE": 0.3, "range": "0.16 eV, 41% of their mean size (0.06 eV without RPBE)"}, "reaction_energy_eV": {"rev-vdW-DF2": -0.21, "r²SCAN+rVV10": -0.26, "optB88-vdW": -0.2, "RPBE": -0.24, "range": "0.06 eV, 26% of their mean size (0.06 eV without RPBE)", "signs": "agree"}, "rates": {"about": "By transition-state theory, at kT/h over the highest in free energy of the top and the two sides, with no tunnelling, diffusion or count of equivalent paths. Where two fragments meet, a constant is per site, and is to be multiplied by both coverages. The adsorbate's atoms vibrate harmonically on a rigid slab, with imaginary modes and those under 50 cm⁻¹ raised to that, which understates the entropy of what is loosely bound.", "°C": [200, 300, 400], "forward": {"rev-vdW-DF2_zero_point_change_to_the_top_eV": -0.04, "rev-vdW-DF2_prefactor_over_the_top_at_300_°C_per_s": "1.0e+13", "log10_rate_constant_per_s": {"rev-vdW-DF2": [8.9, 9.6, 10.2], "r²SCAN+rVV10": [8.5, 9.3, 9.9], "optB88-vdW": [9.1, 9.8, 10.3], "RPBE": [10.2, 10.7, 11.1], "range": [1.7, 1.4, 1.2], "range_without_RPBE": [0.6, 0.5, 0.4]}}, "backward": {"rev-vdW-DF2_zero_point_change_to_the_top_eV": -0.03, "rev-vdW-DF2_prefactor_over_the_top_at_300_°C_per_s": "9.8e+12", "log10_rate_constant_per_s": {"rev-vdW-DF2": [6.6, 7.7, 8.5], "r²SCAN+rVV10": [5.6, 6.9, 7.9], "optB88-vdW": [6.8, 7.9, 8.7], "RPBE": [7.5, 8.5, 9.2], "range": [1.9, 1.6, 1.3], "range_without_RPBE": [1.2, 1.0, 0.8]}}}, "in_rev-vdW-DF2": {"apart": {"SiClN(CH3)2*": "N to 1 Si; Si to 1 Si and 2 Ta", "N(CH3)2*": "N to 1 Si and 1 Ta", "SiCl*": "Si to 2 Si and 2 Ta"}, "along_the_path": {"before": {"eV_against_the_top_on_the_structures_mesh": -0.13, "parting_N5–Si10_Å": 1.97, "bonded": "N to 1 Si; Si to 2 Si and 2 Ta"}, "top": {"eV_against_the_top_on_the_structures_mesh": 0.0, "parting_N5–Si10_Å": 2.52, "bonded": "N to 1 Si; Si to 3 Si and 2 Ta"}, "after": {"eV_against_the_top_on_the_structures_mesh": -0.1, "parting_N5–Si10_Å": 3.2, "bonded": "N to 1 Si; Si to 2 Si and 2 Ta"}}, "at_the_top": {"bonds_to_the_slab_Å": {"N5–Si(s)": [1.81], "Si10–Ta(s)": [2.57, 2.64], "Si10–Si(s)": [2.7, 2.71, 2.92]}, "own_bonds_Å": {"C1–N5": 1.46, "N5–C6": 1.47, "Si10–Cl11": 2.09}, "bader_charge_e": -0.84, "bader_charges_e": {"C1": 0.32, "N5": -1.37, "C6": 0.3, "Si10": 0.56, "Cl11": -0.73}, "work_function_eV": {"clean": 4.94, "with_it": 4.63}, "d_band_centre_of_the_bonded_atoms_when_clean_eV": 0.62, "largest_move_of_a_slab_atom_Å": 0.09, "wavenumbers_cm-1": "101i 59 88 96 114 153 177 230 236 260 291 296 339 506 528 903 1023 1064 1116 1126 1215 1378 1401 1411 1427 1430 1446 2888 2892 2955 2970 2984 3007", "structure_Å": "C1 0.00 0.00 2.21; H2 0.06 -0.96 1.68; H3 0.43 -0.12 3.22; H4 -1.07 0.28 2.31; N5 0.75 1.03 1.49; C6 0.70 2.31 2.21; H7 -0.34 2.70 2.23; H8 1.33 3.05 1.70; H9 1.05 2.17 3.24; Si10 3.18 0.72 0.93; Cl11 3.60 0.87 2.97; Si(s) 0.82 1.11 -0.32; Ta(s) 3.17 2.18 -1.19; Ta(s) 4.58 -0.74 -0.77; Si(s) 2.25 -1.86 -0.07; Si(s) 5.57 1.65 0.05"}}, "run_times": ["a search for a fragment's poses with the learned potential PET-MAD (98 atoms): 1,064 s on 16 vCPUs (Intel Xeon).", "a search for a step's saddles with the learned potential PET-MAD (98 atoms): 391 s on 16 vCPUs (AMD EPYC).", "rev-vdW-DF2 search for a saddle and its ends in our DFT code, with the learned potential PET-MAD choosing the steps, 2 runs (98 atoms): 830 to 2,290 s each on 16 vCPUs (Intel Xeon).", "rev-vdW-DF2 relaxation of a slab in our DFT code (87 atoms): 36 s on 16 vCPUs (AMD EPYC).", "rev-vdW-DF2 single point on a slab in our DFT code, with a search for lower electronic states, 3 runs (87 to 98 atoms): 24 to 380 s each on 16 vCPUs (AMD EPYC).", "r²SCAN+rVV10 single point on a slab in our DFT code, with a search for lower electronic states, 2 runs (87 to 98 atoms): 135 to 477 s each on 16 vCPUs (AMD EPYC, Intel Xeon).", "optB88-vdW single point on a slab in our DFT code, with a search for lower electronic states, 2 runs (87 to 98 atoms): 43 to 117 s each on 16 vCPUs (AMD EPYC).", "RPBE single point on a slab in our DFT code, with a search for lower electronic states, 2 runs (87 to 98 atoms): 48 to 131 s each on 16 vCPUs (AMD EPYC, Intel Xeon).", "searches for saddles and their ends with a learned potential, and not DFT (98 atoms): 10 s on one shared H100.", "rev-vdW-DF2 force constants of an adsorbate by finite differences in our DFT code, 2 runs (98 atoms): 718 to 729 s each on 16 vCPUs (AMD EPYC)."]}